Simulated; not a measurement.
{"formula": "LaCu3Ni4O12", "space_group": "Im-3", "property": "Bader charges", "method": {"name": "r²SCAN+U (U = 3 eV on Cu and 2.4 eV on Ni), with Bader's analysis of the density", "program": "our DFT code", "known_error": "In our tests on over 100 crystals, our DFT code's and VASP's mean charges of an element differed by 0.01 e in the median, and by about 0.3 e at most, in perchlorates, where our DFT code's match a calculation with all the electrons."}, "notes": ["A Bader charge is not an oxidation state: in a salt it's usually smaller, and in an alloy it also counts how the atoms share the space.", "Our own script averages the atoms' charges, and gives any maximum of the density on a bond between two like atoms of a non-metal or metalloid to those atoms.", "Electrons between the atoms, as in an electride, count as an atom's unless the density has a maximum there.", "The remaining notes are on the crystal's structure and ground state.", "r²SCAN+U can choose the wrong magnetic order, or give one to a crystal that really has none."], "caution": "The crystal's structure or ground state is in some doubt; see the notes after the results.", "structure": {"cell": {"a": 7.254}, "sites": [["La", "2a", 0, 0, 0], ["Cu", "6b", 0, 0.5, 0.5], ["Ni", "8c", 0.25, 0.25, 0.25], ["O", "24g", 0, 0.1744, 0.3119]], "relaxed_in": "r²SCAN+U (U = 3 eV on Cu and 2.4 eV on Ni)", "starting_structure": "a calculated one from the Alexandria database"}, "values": {"mean_charges_e": {"La": 2.16, "Cu": 1.32, "Ni": 1.47, "O": -1.0}, "mean_basin_volumes_Å3": {"La": 15.3, "Cu": 8.7, "Ni": 7.3, "O": 10.0}}, "ground_state": {"method": "r²SCAN+U", "program": "our DFT code", "energy_above_hull_meV_per_atom": 25, "magnetic_order": "ferromagnetic"}, "notes_on_the_results": {"notes": ["The remaining notes are on the crystal's structure and ground state.", "The Ni ions lie on a symmetry axis and, by a rough count from the net moment, may have their d level partly filled, and no run started from a Jahn–Teller distortion that alternates from ion to ion. So r²SCAN+U could have missed a gap that needs such a distortion, or an order of the orbitals or charges.", "The crystal comes out as a metal with its U, which suits insulators: a U favours moments, and an order of charges or orbitals that would open a gap can be missed."]}, "run_times": {"this_property": ["Our DFT code, r²SCAN+U single point with Bader charges (20 atoms, 8×8×8 k-mesh, spin-polarised): 30 s on 16 vCPUs (AMD EPYC)."]}}